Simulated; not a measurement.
{"formula": "TiCu3Zn", "space_group": "Cmcm", "property": "electric field gradients and quadrupole couplings", "method": {"name": "r²SCAN", "program": "dft", "known_error": "In our tests on 74 crystals, 83 quadrupole couplings of various elements lay typically 10% from the measured ones, and within 25% four times in five, though small ones can be far off."}, "notes": ["The gradients are for atoms at rest. Vzz is the tensor's principal value of largest size. A coupling is the size of eQVzz/h, for the isotope's tabulated quadrupole moment Q (Stone, IAEA, INDC(NDS)-0833, 2021). A site's number counts its element's sites in the structure's order."], "caution": "Some of these results are doubtful; see the notes after them.", "values": {"sites": {"Ti": {"Vzz_1e21_V_per_m2": 0.58, "asymmetry": 0.3, "isotope": "49Ti", "quadrupole_coupling_size_MHz": 3.47, "highest_NQR_line_MHz": 0.736}, "Cu1": {"Vzz_1e21_V_per_m2": -2.08, "asymmetry": 0.79, "Vzz_axis": "along c", "isotope": "63Cu", "quadrupole_coupling_size_MHz": 11.1, "highest_NQR_line_MHz": 6.07}, "Cu2": {"Vzz_1e21_V_per_m2": 0.36, "asymmetry": 0.81, "Vzz_axis": "along c", "isotope": "63Cu", "quadrupole_coupling_size_MHz": 1.9, "highest_NQR_line_MHz": 1.05}, "Cu3": {"Vzz_1e21_V_per_m2": -2.86, "asymmetry": 0.29, "Vzz_axis": "along a", "isotope": "63Cu", "quadrupole_coupling_size_MHz": 15.2, "highest_NQR_line_MHz": 7.71}, "Zn": {"Vzz_1e21_V_per_m2": 1.06, "asymmetry": 0.35, "isotope": "67Zn", "quadrupole_coupling_size_MHz": 3.14, "highest_NQR_line_MHz": 0.92}}}, "structure": {"cell": {"a": 4.294, "b": 13.828, "c": 4.298}, "sites": [["Ti", "4c", 0, 0.1467, 0.25], ["Cu", "4c", 0, 0.5438, 0.25], ["Cu", "4c", 0, 0.751, 0.25], ["Cu", "4c", 0, 0.9524, 0.25], ["Zn", "4c", 0, 0.3519, 0.25]], "relaxed_in": "r²SCAN", "starting_structure": "a calculated one from the Alexandria database"}, "ground_state": {"method": "r²SCAN", "program": "dft", "energy_above_hull_meV_per_atom": 22, "magnetic_order": "none"}, "notes_on_the_results": {"notes": ["By Löwdin's projections, Cu1's d orbitals hold 9.75 electrons, and dxy + dx²−y² − (dxz + dyz)/2 − dz² is −0.05, with z along the axis of Vzz; Cu2's d orbitals hold 9.70 electrons, and dxy + dx²−y² − (dxz + dyz)/2 − dz² is 0.00, with z along the axis of Vzz; Cu3's d orbitals hold 9.72 electrons, and dxy + dx²−y² − (dxz + dyz)/2 − dz² is −0.06, with z along the axis of Vzz. These counts move charge from anions to cations, so they compare only between sites with like neighbours, and to about 0.03 electron. A positive imbalance makes Vzz more positive, but uneven p orbitals, which aren't counted, often outweigh it.", "At Ti and Zn, a coarser mesh of k-points may change the gradient by up to a quarter, or by 0.04 × 10²¹ V/m² where it is small.", "Where the asymmetry is near 1, Vzz's sign and axis say little."]}, "run_times": {"this_property": ["r²SCAN single point with electric field gradients, 2 runs (10 atoms): 26 s (1,500 k-points) and 65 s (3,234 k-points) on 16 vCPUs (AMD EPYC).", "r²SCAN single point (10 atoms, 672 k-points): 55 s on 4 vCPUs (AMD EPYC).", "Together these used 28 vCPU-minutes."]}}